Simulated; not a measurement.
{"formula": "AuGaS2", "space_group": "Cc", "property": "point defect", "of": {"defect": "S vacancy", "site": ["S", "4a", 0.2568, 0.1706, 0.7707]}, "method": {"name": "DD-RSH-CAM supercell at one k-point, with the atoms held where r²SCAN left them after a search in PBEsol, and corrected for its size", "program": "VASP 6.6.1, with our DFT code for the band gap and the permittivities, and pydefect 0.10.1 for the correction", "known_error": "Seven anion vacancies' levels were 0.2 eV from measured ones on average."}, "notes": ["Only the nearest neighbours are listed, so longer bonds may be left out.", "The remaining notes are on the crystal's structure and ground state.", "The gap in r²SCAN is typically 20 to 30% too narrow, by our tests.", "With spin–orbit coupling a gap in r²SCAN is usually too narrow, so it needn't be nearer the real one than the gap without."], "caution": "Some of these results are doubtful; see the notes after them.", "structure": {"cell": {"a": 8.648, "b": 8.611, "c": 6.265, "beta": 131.18}, "sites": [["Au", "4a", 0, 0.0125, 0], ["Ga", "4a", 0.0865, 0.3797, 0.4597], ["S", "4a", 0.1691, 0.38, 0.1793], ["S", "4a", 0.2568, 0.1706, 0.7707]], "relaxed_in": "r²SCAN", "starting_structure": "a calculated one from the Alexandria database"}, "values": {"host_band_gap_eV": 2.6, "stable_charges": [2, 0, -1, -2], "further_charges_may_be_stable": true, "transition_levels": [{"charges": "+2/0", "above_valence_band_eV": 0.28, "below_conduction_band_eV": 2.32}, {"charges": "0/-1", "above_valence_band_eV": 1.84, "below_conduction_band_eV": 0.76}, {"charges": "-1/-2", "above_valence_band_eV": 2.54, "below_conduction_band_eV": 0.06}]}, "ground_state": {"method": "r²SCAN", "program": "our DFT code", "energy_above_hull_meV_per_atom": 34, "magnetic_order": "none"}, "notes_on_the_results": {"notes": ["Charges from +2 to −4 were calculated, in a supercell of 48 atoms whose images lie 10.6 Å apart. There, at one mean-value k-point, away from Γ, VASP relaxed 22 defect structures with PBEsol, and then, with r²SCAN, the best at each charge that the defect held. A relaxation stops, often at its first step in the second functional, once it is predicted to gain under 4 meV more in the first or 8 meV in the second, and that gain is counted. One that runs out of steps may have up to 50 meV left. The size correction (after Kumagai and Oba) uses a static permittivity of 8.5 to 10.8 by axis. Of two sites it is on the one that is lowest at a charge of +2, by 0.26 eV in PBEsol. Its other charges were started only there, and on another site its levels may differ.", "VASP then ran DD-RSH-CAM on seven of the defect's structures and on the perfect cell, with the atoms held. Those are the states that were stable in r²SCAN or might become so, and the hybrid hasn't tested any other charge. The valence-band top is the perfect cell's highest level, moved by r²SCAN's step from its k-point to the true top, and the gap of 2.6 eV is DD-RSH-CAM's by our DFT code. These values leave out spin–orbit coupling, which narrows the ground state's gap by 0.15 eV. DD-RSH-CAM's share of exact exchange falls from 100% at short range to 15% at long range, which is the inverse of the crystal's electronic permittivity, and is half way between at 0.4 Å. Where a band edge is made of d levels whose shell isn't full, DD-RSH-CAM's gap can be far too wide: by 1 to 3 eV in the monoxides from MnO to NiO (Liu et al., 2020, J. Phys.: Condens. Matter 32, 015502). In our tests it is 0.7 eV too wide in TiO₂, whose shell is empty, and in LiCoO₂, whose cobalt has no moment, it is 6.5 eV where HSE06 gives 4.2.", "As the Fermi level rises through the gap, the defect's charge seems to go from +2 to 0, then −1, then −2. (+2/0) lies 0.28 eV above the valence-band top and 2.32 eV below the conduction-band bottom. It takes more than one electron at once (negative U), and there the charge +1 lies 1.07 eV higher. (0/−1) lies 1.84 eV above the valence-band top and 0.76 eV below the conduction-band bottom. (−1/−2) lies 2.54 eV above the valence-band top and 0.06 eV below the conduction-band bottom.", "Counting from the valence-band top, the study from r²SCAN's energies, in HSE06's gap of 2.1 eV, has (0/−1) at 1.48 eV. That puts (0/−1) 0.66 eV below HSE06's conduction-band bottom.", "At a charge of +2, one Au atom nearby moves 1.9 Å away from the site, and then has 2 S at 2.27 to 2.31 Å. At a charge of 0, one Au atom nearby moves 1.7 Å, into the empty site, and then has 2 Ga at 2.49 Å. At a charge of −1, with one unpaired electron and 69% of the atoms' spin on two Ga, one Au and one S, one Au atom nearby moves 1.8 Å, into the empty site, and then has 2 Ga at 2.45 Å. At a charge of −2, one Au atom nearby moves 1.1 Å towards the site, and then has 2 Ga at 2.46 to 2.58 Å, 1 S at 2.68 Å and 1 Au at 3.13 Å.", "At a charge of 0 at least one starting structure didn't settle, or rearranged the whole cell, and is left out. That near the valence-band top, and at so high a charge, (+2/0) may not lie in the gap at all, given the error of the correction for the cell's size. That near the conduction-band bottom, and at so high a charge, (−1/−2) may not lie in the gap at all, given the error of the correction for the cell's size.", "The study in r²SCAN has these doubts, which the hybrid hasn't tested. A separate search, for the crystal's doping limits, found this defect lower, with a formation energy at the valence-band top of 4.84 eV at a charge of −2, though perhaps on another site. So a stable charge or a level may be missing or wrong here.", "The remaining notes are on the crystal's structure and ground state.", "Learned potentials relaxed some other structures of this formula and put them higher, and DFT didn't calculate them, so one may still be lower."]}, "run_times": {"this_property": ["Our DFT code, r²SCAN DFPT permittivity and Born charges with their ground state (8 atoms, 100 k-points, further k-points of its own for the field's response): 38 s on 16 vCPUs (AMD EPYC).", "Our DFT code, RPA@r²SCAN dielectric matrix at one q-point with its ground state (8 atoms, 4 k-points, 732 empty bands, 150 eV screening cutoff): 35 s on 16 vCPUs (Intel Xeon).", "Our DFT code, DD-RSH-CAM single point (8 atoms, 60 k-points): 79 s on 16 vCPUs (Intel Xeon).", "Our DFT code, DD-RSH-CAM's screened stand-in single point with band energies (8 atoms, 60 k-points, bands at 4 k-points): 67 s on 16 vCPUs (AMD EPYC).", "Our DFT code, r²SCAN single point (8 atoms, 60 k-points): 22 s on 4 vCPUs (Intel Xeon).", "Our DFT code, HSE06 single point with band energies (8 atoms, 60 k-points, bands at 4 k-points): 75 s on 16 vCPUs (Intel Xeon).", "Our DFT code, r²SCAN single point with band energies (8 atoms, 5×5×5 k-mesh, bands at 4 k-points): 6 s on 4 vCPUs (AMD EPYC).", "Our DFT code, r²SCAN DFPT Γ-point phonons, permittivity and Born charges with their ground state (8 atoms, 100 k-points, further k-points of its own for the field's response): 90 s on 16 vCPUs (Intel Xeon).", "pydefect, finite-size charge corrections, 30 runs: 2 to 3 s each on 4 vCPUs, summing to 71 s.", "Its runs, timed or not, include those on the perfect crystal, and the semilocal search for the defect's structures."]}}